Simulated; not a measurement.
{"formula": "HfTi2Ga2", "space_group": "P4/mbm", "property": "a calculation that gave no result", "of": {"calculation": "magnetocrystalline anisotropy", "settings": {"functional": "r2SCAN", "self-consistent": false}}, "method": {"name": "magnetocrystalline anisotropy, for the crystal as relaxed in r²SCAN", "program": "dft"}, "notes": ["The remaining notes are on the crystal's structure and ground state.", "r²SCAN can give a metal moments that are too large, or that the real one lacks, and can choose the wrong order."], "structure": {"cell": {"a": 7.247, "c": 3.278}, "sites": [["Hf", "2a", 0, 0, 0], ["Ti", "4h", 0.1767, 0.6767, 0.5], ["Ga", "4g", 0.3775, 0.8775, 0]], "relaxed_in": "r²SCAN", "starting_structure": "a calculated one from the Alexandria database"}, "ground_state": {"method": "r²SCAN", "program": "dft", "energy_above_hull_meV_per_atom": 63, "magnetic_order": "antiferromagnetic"}, "notes_on_the_results": {"notes": ["The anisotropy is not settled, since the spins' response to spin–orbit coupling could not be solved."]}, "run_times": {"this_calculation": ["r²SCAN single point with force-theorem magnetic anisotropy, stopped by an error (20 atoms, 108 k-points, spin-polarised): 60 s on 16 vCPUs (AMD EPYC)."]}}